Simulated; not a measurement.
{"formula": "La2CuInS5", "space_group": "Pnma", "property": "orbital make-up of the electronic states", "method": {"name": "r²SCAN, with Löwdin's projections of the states", "program": "our DFT code", "known_error": "In our tests on 61 crystals, our DFT code and VASP agreed within 0.05 eV on a centre and 1 point on a share nine times in ten, but another choice of orbitals often changes a share by 10 to 60% of itself, and typically moves a centre by 0.1 eV, or by 0.3 for an early metal's d and 0.7 for a metal's p."}, "notes": ["Our DFT code projects the states on free atoms' orbitals, made orthogonal by Löwdin's method, and our own script averages over energy, so counts and shares are approximate.", "A shell's centre is the mean energy of the middle 80% of its filled states, over all its element's atoms, and its marks are the means around their 10% and 90% points. Its count includes its share of the bonds, so a formally empty shell has one too.", "Energies are from the valence-band top, and states are counted down to −12 eV, or −17 for La 5d, In 5s, In 5p and S 3p. A shell may have gaps between its marks, so its centre is a mean and needn't be a level. Weight in a distant band can pull a mark far out, and the centre too.", "The shares of the highest filled and the lowest empty state are means over any states that are degenerate with them. Those within 0.3 eV can differ, since a flatter band nearby can outweigh that state.", "The rest of the states lies in shells that aren't named, such as most elements' outer s, or in no orbital, as between the atoms. Most metals' empty p shells aren't projected on, so their neighbours' counts and shares take in part of that weight.", "The d shell of La is wide enough to take in part of the neighbours' states, so its weight in the filled states can be too high.", "The f shell of La is empty in the free atom, so its count is mixed in from other states, and its weight in the filled states depends much on the projection.", "r²SCAN puts the empty f levels of La too low, so their share of the lowest empty states can be too high.", "These states are calculated without spin–orbit coupling, which would split In 5p.", "The remaining notes are on the crystal's structure and ground state.", "r²SCAN puts Cu's and Ag's filled d levels too high, so such a compound's gap is typically 0.6 to 1.1 eV too narrow, and can close."], "values": {"filled_shells": {"La 5d": {"electrons_per_atom": 1.8, "centre_eV": null, "lower_mark_eV": null, "upper_mark_eV": -1.4}, "La 4f": {"electrons_per_atom": 0.2, "centre_eV": -2.08, "lower_mark_eV": -4.0, "upper_mark_eV": -0.7}, "Cu 3d": {"electrons_per_atom": 9.7, "centre_eV": -1.9, "lower_mark_eV": -3.7, "upper_mark_eV": -0.7}, "In 5s": {"electrons_per_atom": 0.9, "centre_eV": -6.42, "lower_mark_eV": -12.9, "upper_mark_eV": -3.1}, "In 5p": {"electrons_per_atom": 1.5, "centre_eV": null, "lower_mark_eV": null, "upper_mark_eV": -2.1}, "S 3p": {"electrons_per_atom": 4.7, "centre_eV": -2.85, "lower_mark_eV": -5.0, "upper_mark_eV": -1.1}}, "shares_within_0.3_eV_of_the_valence_band_top_percent": {"S 3p": 47, "Cu 3d": 44, "La 5d": 3, "La 4f": 2, "the rest": 3}, "shares_within_0.3_eV_of_the_conduction_band_bottom_percent": {"La 5d": 51, "In 5s": 13, "S 3p": 13, "La 4f": 9, "Cu 3d": 2, "In 5p": 1, "the rest": 11}, "shares_of_the_highest_filled_state_percent": {"S 3p": 47, "Cu 3d": 47, "La 5d": 4, "La 4f": 2, "the rest": 1}, "shares_of_the_lowest_empty_state_percent": {"La 5d": 53, "In 5s": 15, "S 3p": 12, "La 4f": 6, "Cu 3d": 2, "In 5p": 1, "the rest": 12}}, "structure": {"cell": {"a": 11.605, "b": 3.963, "c": 16.915}, "sites": [["La", "4c", 0.0194, 0.25, 0.1784], ["La", "4c", 0.364, 0.25, 0.0925], ["Cu", "4c", 0.4134, 0.25, 0.4986], ["In", "4c", 0.3052, 0.25, 0.8609], ["S", "4c", 0.0127, 0.25, 0.694], ["S", "4c", 0.1018, 0.25, 0.9278], ["S", "4c", 0.1132, 0.25, 0.4617], ["S", "4c", 0.2594, 0.25, 0.273], ["S", "4c", 0.3182, 0.25, 0.6154]], "relaxed_in": "r²SCAN", "starting_structure": "a calculated one from the Materials Project"}, "ground_state": {"method": "r²SCAN", "program": "our DFT code", "energy_above_hull_meV_per_atom": 0, "magnetic_order": "none"}, "notes_on_the_results": {"notes": ["Part of La 5d lies far down, among the s bands, which pull its lower mark down to −12.2 eV, and can pull its centre too, which comes out at −4.00 eV, so neither is given as a value.", "Part of In 5p lies far down, among the s bands, which pull its lower mark down to −13.0 eV, and can pull its centre too, which comes out at −6.49 eV, so neither is given as a value."]}, "run_times": {"this_property": ["Our DFT code, r²SCAN single point with density of states (36 atoms, 63 k-points, 280-point k-mesh for the density of states): 2.5 min on 16 vCPUs (AMD EPYC)."]}}